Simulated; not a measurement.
{"formula": "MgP6N12H4", "space_group": "Cmce", "property": "orbital make-up of the electronic states", "method": {"name": "r²SCAN, with Löwdin's projections of the states", "program": "our DFT code", "known_error": "In our tests on 61 crystals, our DFT code and VASP agreed within 0.05 eV on a centre and 1 point on a share nine times in ten, but another choice of orbitals often changes a share by 10 to 60% of itself, and typically moves a centre by 0.1 eV, or by 0.3 for an early metal's d and 0.7 for a metal's p."}, "notes": ["Our DFT code projects the states on free atoms' orbitals, made orthogonal by Löwdin's method, and our own script averages over energy, so counts and shares are approximate.", "A shell's centre is the mean energy of the middle 80% of its filled states, over all its element's atoms, and its marks are the means around their 10% and 90% points. Its count includes its share of the bonds, so a formally empty shell has one too.", "What a shell has below the lowest energy that is counted, as in the 2s bands of N, O and F, is left out, so its count can be short.", "Energies are from the valence-band top, and states are counted down to −12 eV. A shell may have gaps between its marks, so its centre is a mean and needn't be a level. Weight in a distant band can pull a mark far out, and the centre too.", "The shares of the highest filled and the lowest empty state are means over any states that are degenerate with them. Those within 0.3 eV can differ, since a flatter band nearby can outweigh that state.", "The rest of the states lies in shells that aren't named, such as most elements' outer s, or in no orbital, as between the atoms. Most metals' empty p shells aren't projected on, so their neighbours' counts and shares take in part of that weight.", "The remaining notes are on the crystal's structure and ground state.", "The gap in r²SCAN is typically 20 to 30% too narrow, by our tests."], "structure": {"cell": {"a": 8.441, "b": 4.838, "c": 21.483}, "sites": [["Mg", "4a", 0, 0, 0], ["P", "8f", 0, 0.0965, 0.2889], ["P", "16g", 0.1646, 0.0041, 0.413], ["N", "8f", 0, 0.0772, 0.774], ["N", "8f", 0, 0.13, 0.4377], ["N", "16g", 0.1525, 0.0212, 0.3343], ["N", "16g", 0.1844, 0.1844, 0.0658], ["H", "16g", 0.2398, 0.0154, 0.1872]], "relaxed_in": "r²SCAN", "starting_structure": "a calculated one from the Materials Project"}, "values": {"filled_shells": {"P 3p": {"electrons_per_atom": 1.5, "centre_eV": -6.78, "lower_mark_eV": -9.6, "upper_mark_eV": -2.6}, "N 2p": {"electrons_per_atom": 4.4, "centre_eV": -3.71, "lower_mark_eV": -8.7, "upper_mark_eV": -0.6}, "H 1s": {"electrons_per_atom": 0.4, "centre_eV": -7.36, "lower_mark_eV": -9.6, "upper_mark_eV": -4.9}}, "shares_within_0.3_eV_of_the_valence_band_top_percent": {"N 2p": 94, "P 3p": 2, "the rest": 4}, "shares_within_0.3_eV_of_the_conduction_band_bottom_percent": {"P 3p": 56, "N 2p": 6, "the rest": 38}, "shares_of_the_highest_filled_state_percent": {"N 2p": 95, "P 3p": 2, "the rest": 3}, "shares_of_the_lowest_empty_state_percent": {"P 3p": 57, "N 2p": 5, "the rest": 38}}, "ground_state": {"method": "r²SCAN", "program": "our DFT code", "energy_above_hull_meV_per_atom": 0, "magnetic_order": "none"}, "run_times": {"this_property": ["Our DFT code, r²SCAN single point with density of states (46 atoms, 108 k-points, 507-point k-mesh for the density of states): 53 s on 16 vCPUs (AMD EPYC)."]}}